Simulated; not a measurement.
{"formula": "Sr4Zn3Al", "space_group": "Pmm2", "property": "electric field gradients and quadrupole couplings", "method": {"name": "r²SCAN", "program": "dft", "known_error": "In our tests on 74 crystals, none a known magnet or with a U, 83 quadrupole couplings lay typically 10% from the measured ones, but small ones can be far off, and in four salts with nearly degenerate d orbitals Fe's Mössbauer splittings were mostly 1.6 to 3 times too large."}, "notes": ["The gradients are for atoms at rest. Vzz is the tensor's principal value of largest size. A coupling is the size of eQVzz/h, for the isotope's tabulated quadrupole moment Q (Stone, IAEA, INDC(NDS)-0833, 2021). A site's number counts its element's sites in the structure's order.", "The gradients are those of the magnetic state, whose order, uneven filling of the orbitals or slight distortion can give a site a gradient or an asymmetry that the structure's symmetry forbids. Where it makes a site's atoms differ, the largest is given. An NQR line leaves out the hyperfine field of that order, which would split it."], "caution": "Some of these results are doubtful; see the notes after them.", "structure": {"cell": {"a": 4.597, "b": 4.982, "c": 11.131}, "sites": [["Sr", "1a", 0, 0, 0], ["Sr", "1b", 0, 0.5, 0.4968], ["Sr", "1c", 0.5, 0, 0.2919], ["Sr", "1d", 0.5, 0.5, 0.7867], ["Zn", "1a", 0, 0, 0.6906], ["Zn", "1b", 0, 0.5, 0.1927], ["Zn", "1c", 0.5, 0, 0.5946], ["Al", "1d", 0.5, 0.5, 0.0966]], "relaxed_in": "r²SCAN", "starting_structure": "a calculated one from the Alexandria database"}, "values": {"sites": {"Sr1": {"Vzz_1e21_V_per_m2": 3.15, "asymmetry": 0.54, "isotope": "87Sr", "quadrupole_coupling_size_MHz": 23.2, "highest_NQR_line_MHz": 3.78}, "Sr2": {"Vzz_1e21_V_per_m2": -2.69, "asymmetry": 0.51, "isotope": "87Sr", "quadrupole_coupling_size_MHz": 19.8, "highest_NQR_line_MHz": 3.24}, "Sr3": {"Vzz_1e21_V_per_m2": -2.05, "asymmetry": 0.33, "isotope": "87Sr", "quadrupole_coupling_size_MHz": 15.1, "highest_NQR_line_MHz": 2.5}, "Sr4": {"Vzz_1e21_V_per_m2": -2.0, "asymmetry": 0.28, "isotope": "87Sr", "quadrupole_coupling_size_MHz": 14.7, "highest_NQR_line_MHz": 2.44}, "Zn1": {"Vzz_1e21_V_per_m2": -4.37, "asymmetry": 0.13, "isotope": "67Zn", "quadrupole_coupling_size_MHz": 12.9, "highest_NQR_line_MHz": 3.86}, "Zn2": {"Vzz_1e21_V_per_m2": -7.35, "asymmetry": 0.27, "isotope": "67Zn", "quadrupole_coupling_size_MHz": 21.7, "highest_NQR_line_MHz": 6.41}, "Zn3": {"Vzz_1e21_V_per_m2": -4.0, "asymmetry": 0.15, "isotope": "67Zn", "quadrupole_coupling_size_MHz": 11.8, "highest_NQR_line_MHz": 3.52}, "Al": {"Vzz_1e21_V_per_m2": 1.86, "asymmetry": 0.92, "Vzz_axis": "along c", "isotope": "27Al", "quadrupole_coupling_size_MHz": 6.6, "highest_NQR_line_MHz": 1.77}}}, "ground_state": {"method": "r²SCAN", "program": "dft", "energy_above_hull_meV_per_atom": 19, "magnetic_order": "ferromagnetic", "kind_of_order_is_decided_in_this_method": false}, "notes_on_the_results": {"notes": ["By Löwdin's projections, Al's p orbital along the axis of Vzz holds 0.90 electrons, and the two across it 1.00 each on average. These counts move charge from anions to cations, so they compare only between sites with like neighbours, and to about 0.03 electron. In our tests an imbalance of under 0.2 electron followed the gradient poorly.", "At Sr1, Sr2, Sr3, Sr4, Zn1, Zn2 and Zn3, a coarser mesh of k-points may change the gradient by up to a quarter, or by 0.04 × 10²¹ V/m² where it is small.", "Where the asymmetry is near 1, Vzz's sign and axis say little.", "The remaining notes are on the crystal's structure and ground state.", "DFT often gives a metal weak moments that the real one lacks, so this one's may not be real."]}, "run_times": {"this_property": ["r²SCAN single point with electric field gradients, 2 runs (8 atoms, spin-polarised): 82 s (720 k-points) and 3.2 min (1,560 k-points) on 16 vCPUs (AMD EPYC).", "r²SCAN single point (8 atoms, 336 k-points, spin-polarised): 53 s on 16 vCPUs (AMD EPYC).", "Together these used 87 vCPU-minutes."]}}